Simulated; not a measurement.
{"formula": "RbCrP2Se3S4", "space_group": "C2", "property": "band gap", "method": {"name": "HSE06, without phonons or spin–orbit coupling", "program": "dft", "known_error": "In our tests on 44 magnetic insulators of 3d metals, HSE06 missed the measured gap, mostly an edge of absorption, by 0.7 eV on average, and was usually too wide."}, "notes": ["Whether the gap is direct is judged in the zone of the magnetic cell, which is twice as large as the crystal's primitive cell and folds its bands.", "HSE06 can open a false gap in a magnetic chalcogenide, pnictide or intermetallic compound of V, Cr, Fe, Co or Ni that is really a metal, or make a real gap far too wide: in one of our tests three times the measured one.", "Excitations within a partly filled d shell can absorb light far below this gap.", "The remaining notes are on the crystal's structure and ground state.", "r²SCAN+rVV10 can choose the wrong magnetic order, or give one to a crystal that really has none."], "structure": {"cell": {"a": 8.795, "b": 9.869, "c": 6.515, "beta": 94.83}, "sites": [["Rb", "2a", 0, 0, 0], ["Cr", "2b", 0, 0.6223, 0.5], ["P", "4c", 0.2046, 0.2664, 0.579], ["Se", "2b", 0, 0.1258, 0.5], ["Se", "4c", 0.1369, 0.4472, 0.7382], ["S", "4c", 0.165, 0.6456, 0.2244], ["S", "4c", 0.1735, 0.7884, 0.6683]], "relaxed_in": "r²SCAN+rVV10", "starting_structure": "a calculated one from the Open Quantum Materials Database"}, "values": {"band_gap_eV": 2.89, "gap_type": "direct", "least_direct_gap_eV": 2.89}, "ground_state": {"method": "r²SCAN+rVV10", "program": "dft", "energy_above_hull_meV_per_atom": 3, "band_gap_eV": 2.05, "magnetic_order": "antiferromagnetic"}, "run_times": {"this_property": ["HSE06 single point with band energies (22 atoms, 16 k-points, bands at 6 k-points, spin-polarised): 69 s on 32 vCPUs (Intel Xeon)."]}}